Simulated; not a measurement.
{"formula": "BaGa(BO3)F2", "space_group": "P6_3/m", "property": "band gap", "method": {"name": "HSE06, without phonons or spin–orbit coupling, but for the values that name the coupling", "program": "dft"}, "values": {"band_gap_eV": 7.22, "gap_type": "indirect", "valence_top_at": "H", "conduction_bottom_at": "Γ", "least_direct_gap_eV": 7.6, "least_direct_gap_at": "Γ", "band_gap_with_spin_orbit_eV": 7.22}, "structure": {"cell": {"a": 4.894, "c": 9.577}, "sites": [["Ba", "2b", 0, 0, 0], ["Ga", "2c", "1/3", "2/3", 0.25], ["B", "2d", "2/3", "1/3", 0.25], ["O", "6h", 0.3753, 0.0651, 0.25], ["F", "4f", "1/3", "2/3", 0.0457]], "relaxed_in": "r²SCAN", "starting_structure": "a measured one from the Crystallography Open Database"}, "ground_state": {"method": "r²SCAN", "program": "dft", "energy_above_hull_meV_per_atom": 0, "band_gap_eV": 6.02, "magnetic_order": "none"}, "notes_on_the_results": {"notes": ["Spin–orbit coupling doesn't change the gap in r²SCAN on this structure, and so is taken not to change HSE06's."], "on_the_method": {"known_error": "In our tests on 19 crystals other than halides to which it gave over 6 eV, HSE06 missed the measured gap, mostly an edge of absorption, by 0.65 eV on average, and was usually too narrow."}}, "run_times": {"this_property": ["HSE06 single point with band energies (16 atoms, 32 k-points, bands at 1 k-point): 25 s on 16 vCPUs (AMD EPYC).", "r²SCAN+SOC single point with band energies (16 atoms, 75 k-points, with a search for the band edges): 59 s on 16 vCPUs (AMD EPYC).", "Together these used 22 vCPU-minutes.", "Of these, the runs added for a study of the band edges with spin–orbit coupling used 16 vCPU-minutes."]}}